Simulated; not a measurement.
{"formula": "YbZnN", "space_group": "P4/nmm", "property": "magnetic ground state among collinear orders", "method": {"name": "r²SCAN", "program": "dft", "known_error": "On compounds of Ce, Yb and the actinides in our tests, it told rightly whether a magnet has a net moment or is an antiferromagnet in 29 of 41, and gave moments to 30 of 43 that have no magnetic order. Its competing phases and elements may have used any of our builds. Put on one zero, their energies agreed within 0.13 meV per atom in nine of ten, but about one magnetic run in fifty ended in another state."}, "notes": ["The moments are spins alone, and a site's is that within a sphere whose radius is about 0.4 of its atom's shortest bond.", "The values with spin–orbit coupling rest on a further run, with no atom moved and the spins started along c. All the others leave it out.", "r²SCAN binds trivalent Yb too weakly, by about 0.6 eV for each Yb atom beyond its usual error, and divalent YbCl₂ by 0.4, in our tests against measurement. It also puts Yb's filled 4f levels too high, which narrows the gap of a compound of divalent Yb or closes it.", "r²SCAN can give a metal moments that are too large, or that the real one lacks, and can choose the wrong order."], "caution": "Some of these results are doubtful; see the notes after them.", "structure": {"origin_choice": 2, "cell": {"a": 3.388, "c": 7.474}, "sites": [["Yb", "2c", 0.25, 0.25, 0.1551], ["Zn", "2c", 0.25, 0.25, 0.5781], ["N", "2c", 0.25, 0.25, 0.8457]], "relaxed_in": "r²SCAN", "starting_structure": "a guess, made by putting other elements into another crystal's structure, and relaxing or resizing it with learned potentials"}, "values": {"magnetic_order": "antiferromagnetic", "kind_of_order_is_decided_in_this_method": false, "net_moment_μB_per_formula_unit": 0.0, "site_moments_μB": {"Yb": [0.61, -0.61]}, "with_spin_orbit": {"sizes_of_spin_moments_μB": {"Yb": 0.51}}, "without_it_on_the_same_k_points": {"sizes_of_spin_moments_μB": {"Yb": 0.62}}, "list_of_orders_from_another_structure_or_filling": [{"order": "the ground state's order (spins opposed in half of the Yb–Yb pairs at 3.33 Å, half at 3.39 Å, all at 4.79 Å, half at 5.69 Å, half at 7.44 Å and all at 7.48 Å)", "energy_meV_per_magnetic_atom": -47}, {"order": "spins opposed in half of the Yb–Yb pairs at 3.33 Å, half at 3.39 Å, all at 4.79 Å, half at 5.69 Å, half at 7.44 Å and none at 7.48 Å", "energy_meV_per_magnetic_atom": -47}, {"order": "spins opposed in 1/4 of the Yb–Yb pairs at 3.33 Å, half at 3.39 Å, half at 4.79 Å, 1/4 at 5.69 Å, 3/4 at 7.44 Å and none at 7.48 Å", "energy_meV_per_magnetic_atom": -15.2}, {"order": "spins opposed in half of the Yb–Yb pairs at 3.33 Å, all at 3.39 Å, none at 4.79 Å, half at 5.69 Å, half at 7.44 Å and all at 7.48 Å", "energy_meV_per_magnetic_atom": -11.0}, {"order": "parallel spins", "energy_meV_per_magnetic_atom": 0}]}, "ground_state": {"method": "r²SCAN", "program": "dft", "energy_above_hull_meV_per_atom": 0}, "notes_on_the_results": {"notes": ["By their coarse meshes of k-points, the list's energies can be several meV off.", "The magnetic order is undecided, since the lowest states are too close to rank with confidence. One of them has a net moment of 0.7 μB per formula unit, and the values are for another. Spins are opposed in half of the Yb–Yb pairs at 3.33 Å and in half at 3.39 Å. The spins form alternating (101) layers, 3.1 Å apart. The pairs that N bridges at over 140° are Yb–N–Yb at 4.79 Å (180°), all opposed.", "This is the lowest state found from ten collinear starts. The list's distances and energies, per Yb, are from rougher runs with fewer k-points, on the structure to which parallel spins first relaxed. With the two compared states relaxed and with the full k-points, this state lies 2.9 meV per Yb below parallel spins. The list leaves out further states, from −8.7 up.", "Parallel spins gain 45 meV per Yb by a distortion that changes the crystal's symmetry, to which an opposed order led, and the comparison allows for that. Much of that gain may come from another filling of the f orbitals, and not from the atoms' moves.", "In its magnetic order, a distortion strains the crystal by up to 0.4%, which is averaged out in the structure that is given.", "The list is from before parallel spins gained 45 meV per Yb, so its differences hold much of that gain, and aren't couplings of the spins."]}}